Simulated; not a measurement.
{"step": "CHCNCH* → CHCNC* + H*", "face": "IrAl(110)", "about": "Part of a network of reactions for the thermal atomic layer deposition of IrAl on itself. The slab was cut from the crystal at rev-vdW-DF2's lattice (a = 3.006 Å), and is 6.5 Å thick, with its lowest 50% of atoms held and Al and Ir outermost. In rev-vdW-DF2 it had the lowest surface energy, by only 1 to 3%, of 8 endings of 5 low-index faces that aren't polar, each in its smallest cell, at chemical potentials midway between those of the film's equilibria with its two neighbouring solids. In rev-vdW-DF2's tests of this slab with Cl, CO and an adatom, a finer k-mesh than the energies' moved an energy of adsorption by up to 0.04 eV (2.2%), a wider cell (where the site was the same) by 0.02 eV (1.0%), and more held layers by 0.08 eV (4.1%), where the percentages are of those energies' mean size.", "method": "Plane-wave PAW DFT in our DFT code. rev-vdW-DF2 made the structures and vibrations, from starts that learned potentials proposed, and r²SCAN+rVV10, optB88-vdW and RPBE are single points on those structures. optB88-vdW is close kin to rev-vdW-DF2, so their agreement shows little, and RPBE has no dispersion, so it binds large fragments too weakly. A star marks what is adsorbed. Each fragment is alone in its cell on a clean face, where a film that grows is crowded and rough. Energies are electronic, with no zero-point energy unless they say so. The slab is Al32Ir32, with its lowest 32 atoms held, in a cell of 1.02 nm² by 22.5 Å, with a dipole correction. Its k-mesh is 2×2 shifted for structures and 3×3 for energies, which are extrapolated from a Gaussian smearing of 0.2 eV. Each energy had a search for lower electronic states. rev-vdW-DF2's also tested for a magnet, and the other methods have spin only where it found one. Wavenumbers are with the slab held still, so by the reduced mass the stretch of a bond to one of its atoms is too low, by up to about half where that atom is much the lighter. Reactants and products are each at their lowest found, and apart, from runs that aren't among those timed here. Atoms count as bonded within 1.22 times the sum of their covalent radii plus 0.1 Å, and hollows of different stacking aren't told apart.", "search": "The learned potential PET-MAD began 18 scans and 40 guesses with the bonds half made, and refined the lowest, which it also tried at 24 other places. Another learned potential climbed from 32 copies of the lowest tops. DFT tried 3 of the lowest paths, and a lower one may exist. Moves between sites and conformers are taken to be faster than the step. One calculator jumped between all these structures, which is the likely cause of any warning on its trajectory's energy.", "known_errors": ["Against 15 barriers of small molecules on Ru, Rh, Ir and NiAl, derived from measurements (three are those of functionals that match molecular beams, one of them RPBE), the mean absolute error was 0.41 eV (46% of the mean size) in rev-vdW-DF2, 0.50 (55%) in r²SCAN+rVV10, 0.35 (39%) in optB88-vdW and 0.16 (18%) in RPBE. On average rev-vdW-DF2 put the 7 from the gas 0.56 eV (77%) too low, the 5 splittings on the surface 0.29 eV (31%) too low and the 3 recombinations 0.28 eV (22%) too high. In rev-vdW-DF2, 29 differences between them of over 0.2 eV (0.87 on average) were 58% off, and 86% had the right sign. So rev-vdW-DF2 missed our pass mark (0.2 eV and 25%, with differences under 50% off and 85% right in sign). RPBE met it. Trends between faces are barely tested. No measured case had a halogen, a precursor or a large ligand, or was on Mo or a silicide.", "A random 162 steps were searched again on PET-MAD alone, about three times as hard and from another seed. In rev-vdW-DF2 its top was over 0.1 eV lower (about 14% of a typical barrier) in 24, and that much higher in 11. Only 10 of the lower ones were converged saddles that lead to the products, and those were at most 0.5 eV lower.", "As a test of the program alone, VASP made r²SCAN+rVV10 single points on the same structures for 1099 steps of smaller fragments without spin. Its barriers differed from our DFT code's by a mean 0.004 eV (0.6% of their mean size), and by at most 0.03."], "outcome": "The top is a saddle that was converged on DFT's forces, with a negative curvature along its mode. DFT relaxations from its two sides gave the structures before and after it. Those could stop at 0.05 eV/Å, so either may be a shelf and no true minimum.", "top_above_the_reactants_eV": {"rev-vdW-DF2": 1.26, "r²SCAN+rVV10": 1.27, "optB88-vdW": 1.33, "RPBE": 1.42, "range": "0.16 eV, 12% of their mean size (0.07 eV without RPBE)"}, "reaction_energy_eV": {"rev-vdW-DF2": 0.09, "r²SCAN+rVV10": -0.01, "optB88-vdW": 0.14, "RPBE": 0.13, "range": "0.15 eV, of values near zero (0.15 eV without RPBE)", "signs": "too near zero to tell"}, "rates": {"about": "By transition-state theory, at kT/h over the highest in free energy of the top and the two sides, with no tunnelling, diffusion or count of equivalent paths. Where two fragments meet, a constant is per site, and is to be multiplied by both coverages. The adsorbate's atoms vibrate harmonically on a rigid slab, with imaginary modes and those under 50 cm⁻¹ raised to that, which understates the entropy of what is loosely bound.", "°C": [200, 300, 400], "forward": {"rev-vdW-DF2_zero_point_change_to_the_top_eV": -0.19, "rev-vdW-DF2_prefactor_over_the_top_at_300_°C_per_s": "7.5e+12", "log10_rate_constant_per_s": {"rev-vdW-DF2": [1.4, 3.5, 5.0], "r²SCAN+rVV10": [1.3, 3.4, 4.9], "optB88-vdW": [0.7, 2.9, 4.4], "RPBE": [-0.2, 2.1, 3.8], "range": [1.6, 1.4, 1.2], "range_without_RPBE": [0.7, 0.6, 0.6]}}, "backward": {"rev-vdW-DF2_zero_point_change_to_the_top_eV": -0.06, "rev-vdW-DF2_prefactor_over_the_top_at_300_°C_per_s": "2.4e+12", "log10_rate_constant_per_s": {"rev-vdW-DF2": [0.5, 2.6, 4.0], "r²SCAN+rVV10": [-0.7, 1.6, 3.2], "optB88-vdW": [0.3, 2.4, 3.9], "RPBE": [-0.7, 1.6, 3.2], "range": [1.2, 1.0, 0.8], "range_without_RPBE": [1.2, 1.0, 0.8]}}}, "in_rev-vdW-DF2": {"apart": {"CHCNCH*": "C to 2 Al and 1 Ir (×2); C to 1 Ir", "CHCNC*": "C to 1 Al and 1 Ir (×3)", "H*": "H to 1 Ir"}, "along_the_path": {"before": {"eV_against_the_top_on_the_structures_mesh": -1.22, "parting_C5–H6_Å": 1.1, "bonded": "C to 1 Al and 1 Ir (×3)"}, "top": {"eV_against_the_top_on_the_structures_mesh": 0.0, "parting_C5–H6_Å": 1.51, "bonded": "C to 1 Al and 1 Ir (×3); N to 1 Al; H to 1 Ir"}, "after": {"eV_against_the_top_on_the_structures_mesh": -1.1, "parting_C5–H6_Å": 3.15, "bonded": "C to 1 Al and 1 Ir (×2); C to 1 Ir; H to 1 Ir"}}, "at_the_top": {"bonds_to_the_slab_Å": {"C1–Al(s)": [2.14], "C1–Ir(s)": [2.19], "C3–Ir(s)": [2.06], "C3–Al(s)": [2.21], "N4–Al(s)": [2.32], "C5–Ir(s)": [1.97], "C5–Al(s)": [2.24], "H6–Ir(s)": [1.86]}, "own_bonds_Å": {"C1–H2": 1.1, "C1–C3": 1.38, "C3–N4": 1.45, "N4–C5": 1.28}, "bader_charge_e": -1.39, "bader_charges_e": {"C1": -0.43, "H2": 0.07, "C3": -0.07, "N4": -1.2, "C5": 0.28, "H6": -0.04}, "work_function_eV": {"clean": 5.22, "with_it": 5.09}, "d_band_centre_of_the_bonded_atoms_when_clean_eV": -1.69, "largest_move_of_a_slab_atom_Å": 0.28, "wavenumbers_cm-1": "1162i 185 290 310 368 426 458 511 570 599 740 778 846 1068 1140 1331 1433 3003", "structure_Å": "C1 0.00 0.00 1.53; H2 -0.07 0.67 2.40; C3 -0.85 -1.07 1.33; N4 -2.17 -1.35 1.86; C5 -3.19 -0.76 1.36; H6 -4.41 -1.64 1.39; Al(s) -1.16 0.51 -0.20; Ir(s) 1.46 0.16 -0.09; Ir(s) -0.15 -2.21 -0.24; Al(s) -2.72 -2.33 -0.16; Ir(s) -3.76 0.35 -0.17; Ir(s) -5.37 -2.05 -0.16"}}, "run_times": ["a search for a fragment's poses with the learned potential PET-MAD (70 atoms): 264 s on 16 vCPUs (AMD EPYC).", "a search for a step's saddles with the learned potential PET-MAD (70 atoms): 503 s on 16 vCPUs (AMD EPYC).", "rev-vdW-DF2 search for a saddle and its ends in our DFT code, with the learned potential PET-MAD choosing the steps, 2 runs (70 atoms): 273 to 548 s each on 16 vCPUs (AMD EPYC).", "rev-vdW-DF2 relaxation of a slab in our DFT code (64 atoms): 18 s on 16 vCPUs (AMD EPYC).", "rev-vdW-DF2 single point on a slab in our DFT code, with a search for lower electronic states, 3 runs (64 to 70 atoms): 18 to 261 s each on 16 vCPUs (AMD EPYC, Intel Xeon).", "r²SCAN+rVV10 single point on a slab in our DFT code, with a search for lower electronic states, 2 runs (64 to 70 atoms): 67 to 94 s each on 16 vCPUs (AMD EPYC).", "optB88-vdW single point on a slab in our DFT code, with a search for lower electronic states, 2 runs (64 to 70 atoms): 24 to 32 s each on 16 vCPUs (AMD EPYC).", "RPBE single point on a slab in our DFT code, with a search for lower electronic states, 2 runs (64 to 70 atoms): 18 to 27 s each on 16 vCPUs (AMD EPYC).", "searches for saddles and their ends with a learned potential, and not DFT (70 atoms): 6 s on one shared H100.", "rev-vdW-DF2 force constants of an adsorbate by finite differences in our DFT code (70 atoms): 307 s on 16 vCPUs (AMD EPYC)."]}